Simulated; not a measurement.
{"film": "densified amorphous SiO₂", "guest": "Sr", "method": "Plane-wave PAW DFT in our DFT code, at Γ, in fixed periodic cells with one added atom of the guest. Many starts were proposed by a learned potential, and r²SCAN found every structure here, with a cutoff of 330 eV, coarse grids and a held total spin. Energies are single points at those structures, with a free spin and the program's search for lower electronic states, in r²SCAN, r²SCAN+rVV10 and PBEsol at 570 eV, and in HSE06 and DD-PBE0 at 510 eV. (The cutoffs are smooth, and the program's warnings quote their upper ends, 10% higher.) Another method may prefer another site, spin or path than r²SCAN's. DD-PBE0 is PBE0 with 1/ε∞ of exact exchange, here 0.43. A full shell with a wide gap was tested for a magnetic state only in r²SCAN. There is no spin–orbit coupling, and no thermal or zero-point term. A cell's highest filled and lowest empty Kohn–Sham levels are given where they lie at the guest, shifted for its images, which can put them outside the gap.", "cells": "The film is modelled by 5 periodic cells, with no surface, which were chosen from 12 for a low energy and a wide gap. Each was built from chosen groups, with no dangling bond, by Wooten, Winer and Weaire's bond switching on our own rough springs, at a chosen 2.7 g/cm³, so its chemistry is assumed, and a deposited film has more defects. The learned potential PET-MAD-S 1.6 then relaxed each, with or without a brief anneal, and kept whichever of 40 or more local disturbances lowered it, and r²SCAN+rVV10 relaxed it to zero stress. This record uses 2 of them.", "check_against_measurements": "We found no measured energy of solution or charge level to check these against. Ten ions' bonds in silica, two silicate glasses and As₂Se₃ were a mean of 3.7% from those in X-ray absorption, and mostly too long, which missed our mark of 3%. The measured ions have compensating charges nearby, which these lack, and six are in a glass of another composition.", "known_errors": "Cells scatter by a median 0.14 eV, and in 10 trials another seed's first search moved the stablest energy by a mean of 0.15 eV (each about 6% of a typical one), and at worst by 0.65 eV. In cells four times as large, 9 energies at charge +1 moved by a mean of 0.02 eV (about 1%), 16 at +2 by 0.10 eV (2%), and 10 at higher charges by 0.25 eV (5%), and at worst by 0.53 eV. About a tenth of charged sites have a potential that is centred away from the guest, and can be further off. VASP's r²SCAN, at the same structures, differed from 21 energies of solution by a mean of 0.04 eV (1.5%). A search twice as hard found a site over 0.1 eV lower for 16 of 81 charges, and ended that much higher for 3. Real films have rarer and deeper sites, and other defects, than a few small cells do, and their density may differ.", "film_alone": {"atoms_in_a_cell": {"Si": 40, "O": 80}, "density_g_per_cm3": 2.57, "r²SCAN_permittivity_at_Γ_as_a_median_of_three_cells": {"static": 4.32, "optical": 2.33}, "gap_at_Γ_eV": {"r²SCAN": 6.37, "r²SCAN+rVV10": 6.26, "PBEsol": 5.62, "HSE06": 7.54, "DD-PBE0": 10.23}}, "definitions": "An energy of solution is that of moving one atom from its own crystal (fcc Sr, relaxed in each semilocal method on a dense mesh), or from the vacuum, to the lowest site found in a cell. Any electrons go to or from the middle of that method's gap. A real contact sets another Fermi level, and each eV higher adds the charge × 1 eV, so a negative energy needn't mean that the metal dissolves. A charge is the whole cell's, and needn't be the guest's oxidation state. Its images are corrected by Kumagai and Oba's scheme. Charges from 0 to +2 were tried. A learned potential relaxed over 100 starts in a cell, in its voids and its bonds, and at each charge r²SCAN relaxed the lowest few and some others. In cell 2 r²SCAN also started from low sites found there for Ba. The guest replaces no atom, so a slow reaction with the film could end lower. A charge has values only if r²SCAN leaves no loose electron, hole or spin in the film in at least half of the cells, though the film's own bonds may take up or give a pair of electrons. A level under 0 or over the gap lies in a band. Two of the film's atoms count as bonded up to 0.33 Å over their covalent radii's sum, unless both are Si, Ge, B or P and they share two or more N, O or C neighbours. A bond is listed as broken or made only if their distance also changes by over 0.5 Å, and a metal's contacts with metals, Si or Ge aren't listed.", "stablest_charge_at_mid-gap": {"r²SCAN": "+2", "r²SCAN+rVV10": "+2", "PBEsol": "+2", "HSE06": "+2", "DD-PBE0": "+2"}, "its_mean_energy_of_solution_eV": {"from_its_crystal": {"r²SCAN": -2.59, "r²SCAN+rVV10": -2.9, "PBEsol": -2.44}, "from_the_free_atom": {"r²SCAN": -4.42, "r²SCAN+rVV10": -4.88, "PBEsol": -4.26, "HSE06": -4.4, "DD-PBE0": -5.06}}, "mean_charge_levels_over_the_valence_edge_eV": {"r²SCAN": {"+2/0": 4.13}, "r²SCAN+rVV10": {"+2/0": 4.11}, "PBEsol": {"+2/0": 3.69}, "HSE06": {"+2/0": 5.01}, "DD-PBE0": {"+2/0": 6.69}}, "methods_agree_on": {"the_stablest_charge": true, "the_sign_from_its_crystal": true, "the_sign_from_the_free_atom": true}, "by_charge": {"0": {"mean_from_its_crystal_eV": {"r²SCAN": -0.7, "r²SCAN+rVV10": -0.95, "PBEsol": -0.68}, "mean_from_the_free_atom_eV": {"r²SCAN": -2.53, "r²SCAN+rVV10": -2.93, "PBEsol": -2.49, "HSE06": -1.93, "DD-PBE0": -1.9}, "r²SCAN_lowest_sites": {"cell 1": {"from_its_crystal_eV": -0.51, "film's_bonds_changed": {"broken": {"Si–O": 1}}, "neighbours_Å": "O 2.20, O 2.56, O 2.56, O 2.62, O 2.77, O 2.90, O 2.90, O 3.21", "guest's_Bader_charge_e": 1.68, "cell's_moment_μB": 0, "highest_filled_level": {"over_the_film's_valence_edge_eV": 3.46, "share_on_the_guest": 0.0}, "atoms_within_3.6_Å_of_the_guest_xyz": "O 1.48 -0.30 1.60; O 0.68 0.74 -2.35; O 2.03 -0.98 -1.20; O -1.38 0.80 2.08; O -0.99 -1.15 -2.32; O 0.46 -2.85 -0.26; O 2.34 1.57 -0.68; O -0.11 2.96 1.23; Si 2.40 0.54 -2.07; Si 1.65 -2.52 -1.34; Si -1.55 2.39 1.68; O -2.44 2.29 0.33; Si -0.25 -0.08 -3.37; O -2.47 -2.37 0.74"}, "cell 2": {"from_its_crystal_eV": -0.9, "film's_bonds_changed": {"broken": {"Si–O": 1}}, "neighbours_Å": "O 2.24, O 2.46, O 2.61, O 2.66, O 2.70, O 3.10", "guest's_Bader_charge_e": 1.69, "cell's_moment_μB": 0, "highest_filled_level": {"over_the_film's_valence_edge_eV": 3.03, "share_on_the_guest": 0.01}, "atoms_within_3.6_Å_of_the_guest_xyz": "O 0.12 0.35 2.21; O -0.02 2.23 -1.03; O 2.15 -1.27 0.75; O -1.55 -0.61 -2.07; O -2.43 1.17 -0.07; O -1.68 -2.59 -0.32; Si -1.75 2.79 -0.49; Si -2.54 -1.78 -1.44; O 0.22 -2.56 2.26; Si -1.04 0.36 3.27; O -1.14 3.09 1.06; Si 1.77 -2.20 2.09"}}}, "+1": {"mean_from_its_crystal_eV": {"r²SCAN": -1.35, "r²SCAN+rVV10": -1.63, "PBEsol": -1.2}, "mean_from_the_free_atom_eV": {"r²SCAN": -3.18, "r²SCAN+rVV10": -3.61, "PBEsol": -3.01, "HSE06": -2.77, "DD-PBE0": -3.11}, "r²SCAN_lowest_sites": {"cell 1": {"from_its_crystal_eV": -1.39, "charge_correction_in_that_eV": 0.45, "film's_bonds_changed": "none", "neighbours_Å": "O 2.40, O 2.47, O 2.57, O 2.63, O 2.66, O 2.73, O 2.76, O 2.76, O 3.04", "guest's_Bader_charge_e": 1.68, "cell's_moment_μB": 1.0, "guest's_Hirshfeld_moment_μB": 0.01, "atoms_within_3.6_Å_of_the_guest_xyz": "O -2.11 0.09 1.13; O 1.13 -1.92 -1.06; O -0.16 0.80 2.44; O -1.70 1.30 -1.53; O 2.21 1.49 0.02; O -2.08 -1.43 -1.04; O -0.75 -1.73 2.02; O 2.45 -0.95 0.85; O 0.25 2.89 -0.90; Si -3.03 -0.77 0.14; Si -1.41 -0.33 2.78; Si -0.60 2.34 -2.16; Si 2.32 -2.34 -0.01; Si 1.49 2.98 0.15; O 0.46 1.43 -2.99; Si 3.33 0.38 0.42; O 0.88 3.07 1.62"}, "cell 2": {"from_its_crystal_eV": -1.31, "charge_correction_in_that_eV": 0.51, "film's_bonds_changed": {"broken": {"Si–O": 1}, "made": {"Si–O": 1}}, "neighbours_Å": "O 2.37, O 2.65, O 2.75, O 2.76, O 3.01, O 3.02, O 3.10, O 3.18", "guest's_Bader_charge_e": 1.72, "cell's_moment_μB": 1.0, "guest's_Hirshfeld_moment_μB": 0.02, "highest_filled_level": {"over_the_film's_valence_edge_eV": 2.33, "share_on_the_guest": 0.01}, "lowest_empty_level": {"over_the_film's_valence_edge_eV": 4.74, "share_on_the_guest": 0.06}, "atoms_within_3.6_Å_of_the_guest_xyz": "O -0.34 2.25 0.65; O 0.94 1.27 -2.12; O 2.03 1.66 0.83; O 1.91 -1.06 -1.69; O -0.87 -1.25 -2.60; O -1.62 1.15 -2.27; O -0.72 -2.96 -0.61; O 1.84 -0.10 2.59; O 3.28 -0.58 0.42; Si 2.94 0.54 1.56; Si -1.87 2.60 1.07; Si 2.06 0.23 -2.72; Si -0.38 2.07 -2.72; O -2.24 1.46 2.22; Si 2.97 -1.77 -0.63"}}}, "+2": {"mean_from_its_crystal_eV": {"r²SCAN": -2.59, "r²SCAN+rVV10": -2.9, "PBEsol": -2.44}, "mean_from_the_free_atom_eV": {"r²SCAN": -4.42, "r²SCAN+rVV10": -4.88, "PBEsol": -4.26, "HSE06": -4.4, "DD-PBE0": -5.06}, "r²SCAN_lowest_sites": {"cell 1": {"from_its_crystal_eV": -2.51, "charge_correction_in_that_eV": 1.65, "film's_bonds_changed": "none", "neighbours_Å": "O 2.49, O 2.58, O 2.59, O 2.59, O 2.74, O 2.91, O 3.17", "guest's_Bader_charge_e": 1.73, "cell's_moment_μB": 0, "atoms_within_3.6_Å_of_the_guest_xyz": "O 2.16 -1.20 0.35; O 1.61 1.71 -1.06; O -2.34 -0.22 1.08; O -1.82 -1.43 -1.16; O 0.63 -1.28 2.34; O 1.51 -1.30 -2.12; O -0.67 1.88 -2.46; Si -3.06 -0.81 -0.28; Si 1.90 -2.13 1.69; O 1.32 2.83 1.17; Si 2.82 -1.40 -1.15; Si 0.60 2.74 -1.91; Si 2.50 2.49 0.11"}, "cell 2": {"from_its_crystal_eV": -2.68, "charge_correction_in_that_eV": 1.63, "film's_bonds_changed": "none", "neighbours_Å": "O 2.64, O 2.69, O 2.70, O 2.71, O 2.72, O 2.78, O 2.82", "guest's_Bader_charge_e": 1.75, "cell's_moment_μB": 0, "atoms_within_3.6_Å_of_the_guest_xyz": "O 2.08 -1.63 -0.08; O -0.89 -2.51 0.38; O -0.99 -1.56 -1.97; O -2.19 1.40 0.76; O 0.57 2.40 1.16; O 1.39 -0.66 -2.32; O 1.14 0.42 2.54; Si 0.43 1.87 2.69; Si 0.10 -1.24 -3.18; Si 2.66 -1.44 -1.62; Si -1.48 -2.90 -1.16; O 1.30 3.04 -1.13; O -0.61 2.14 -2.70; O -1.11 1.58 3.04"}}}}, "doubts": ["Some of these results are doubtful; see the notes after them."], "notes_on_the_results": {"doubts": ["At charge +1 in cell 1, in r²SCAN, r²SCAN+rVV10, PBEsol and HSE06, an electron lies in the film, away from the guest.", "At charge +1 in cell 1, in DD-PBE0, much of the spin lies in the film, away from the guest."]}, "run_times": ["the guest's starting places, by geometry alone, 2 runs: 12 to 18 s each on 4 vCPUs (AMD EPYC 9755).", "relaxations with a learned potential, and not DFT, 12 runs (121 atoms): 5 to 34 s each on one shared H100.", "relaxations at each charge, in r²SCAN at the searches' cutoff, in our DFT code, 2 runs (121 atoms): 42 to 47 s each on one H100.", "single points in r²SCAN, then r²SCAN+rVV10, then PBEsol, with the search for lower states, in our DFT code, 8 runs (120 to 121 atoms): 51 to 334 s each on 8 vCPUs (AMD EPYC, AMD EPYC 9755).", "single points in HSE06, then DD-PBE0, with the search for lower states, in our DFT code, 2 runs (120 atoms): 13 to 21 s each on one H200.", "relaxations of the film with the guest taken out, in r²SCAN at the searches' cutoff, in our DFT code, 3 runs (120 atoms): 204 to 559 s each on 4 vCPUs (AMD EPYC 9755).", "single points in HSE06, then DD-PBE0, with the search for lower states, in our DFT code, 6 runs (121 atoms): 14 to 28 s each on one H100.", "relaxations at each charge, in r²SCAN at the searches' cutoff, in our DFT code, 3 runs (121 atoms): 77 to 145 s each on 4 vCPUs (AMD EPYC 9755).", "the free atom in r²SCAN, in our DFT code (1 atoms): 42 s on 8 vCPUs (AMD EPYC).", "the free atom in r²SCAN+rVV10, in our DFT code (1 atoms): 44 s on 8 vCPUs (AMD EPYC).", "the free atom in PBEsol, in our DFT code (1 atoms): 8 s on 8 vCPUs (AMD EPYC).", "the free atom in HSE06, in our DFT code (1 atoms): 36 s on 8 vCPUs (AMD EPYC).", "the free atom in DD-PBE0, in our DFT code (1 atoms): 70 s on 8 vCPUs (AMD EPYC 9755).", "the guest's own crystal, relaxed in r²SCAN, in our DFT code (1 atoms): 41 s on 8 vCPUs (AMD EPYC).", "the guest's own crystal, relaxed in r²SCAN+rVV10, in our DFT code (1 atoms): 44 s on 8 vCPUs (AMD EPYC).", "the guest's own crystal, relaxed in PBEsol, in our DFT code (1 atoms): 12 s on 8 vCPUs (AMD EPYC)."]}